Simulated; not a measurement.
{"formula": "MgGeN2", "space_group": "Cm", "property": "point defect", "of": {"defect": "Sb on Ge's site", "site": ["Ge", "2a", 0.4955, 0, 0.5144]}, "method": {"name": "DD-RSH-CAM supercell at one k-point, with the atoms held where r²SCAN left them after a search in PBEsol, and corrected for its size", "program": "VASP 6.6.1, with our DFT code for the band gap and the permittivities, and pydefect 0.10.1 for the correction", "known_error": "Seventeen donors' levels were 0.19 eV from measured ones on average, but the six deeper than 0.1 eV were 0.4 off and the worst 1.7."}, "notes": ["Charges from +1 to −1 were calculated, in a supercell of 80 atoms whose images lie 10.5 Å apart. There, at one mean-value k-point, away from Γ, VASP relaxed twelve defect structures with PBEsol, and then, with r²SCAN, the best at each charge that the defect held. A relaxation stops, often at its first step in the second functional, once it is predicted to gain under 4 meV more in the first or 8 meV in the second, and that gain is counted. One that runs out of steps may have up to 50 meV left. The size correction (after Kumagai and Oba) uses a static permittivity of 7.8 to 10.1 by axis. Of two sites it is on the one that is lowest at a charge of +1, by 0.13 eV in PBEsol. Its other charges were started only there, and on another site its levels may differ.", "VASP then ran DD-RSH-CAM on four of the defect's structures and on the perfect cell, with the atoms held. Those are the states that were stable in r²SCAN or might become so, and the hybrid hasn't tested any other charge. The valence-band top is the perfect cell's highest level, moved by r²SCAN's step from its k-point to the true top, and the gap of 3.4 eV is DD-RSH-CAM's by our DFT code. DD-RSH-CAM's share of exact exchange falls from 100% at short range to 20% at long range, which is the inverse of the crystal's electronic permittivity, and is half way between at 0.3 Å.", "Only the nearest neighbours are listed, so longer bonds may be left out.", "The remaining notes are on the crystal's structure and ground state.", "The gap in r²SCAN is typically 20 to 30% too narrow, by our tests."], "caution": "Some of these results are doubtful; see the notes after them.", "structure": {"cell": {"a": 10.547, "b": 3.149, "c": 5.738, "beta": 98.56}, "sites": [["Mg", "2a", 0, 0, 0], ["Mg", "2a", 0.2491, 0, 0.7536], ["Ge", "2a", 0.4955, 0, 0.5144], ["Ge", "2a", 0.7463, 0, 0.2661], ["N", "2a", 0.2004, 0, 0.0944], ["N", "2a", 0.4428, 0, 0.7956], ["N", "2a", 0.6728, 0, 0.5405], ["N", "2a", 0.9296, 0, 0.3325]], "relaxed_in": "r²SCAN", "starting_structure": "a calculated one from the Alexandria database"}, "values": {"host_band_gap_eV": 3.4, "stable_charges": [1, 0, -1], "further_charges_may_be_stable": true, "transition_levels": [{"charges": "+1/0", "above_valence_band_eV": 2.99, "below_conduction_band_eV": 0.4}, {"charges": "0/-1", "above_valence_band_eV": 3.22, "below_conduction_band_eV": 0.18}]}, "ground_state": {"method": "r²SCAN", "program": "our DFT code", "energy_above_hull_meV_per_atom": 99, "magnetic_order": "none"}, "notes_on_the_results": {"notes": ["As the Fermi level rises through the gap, the defect's charge goes from +1 to 0, then −1. (+1/0) lies 2.99 eV above the valence-band top and 0.40 eV below the conduction-band bottom. (0/−1) lies 3.22 eV above the valence-band top and 0.18 eV below the conduction-band bottom.", "Counting from the valence-band top, the study from r²SCAN's energies, in HSE06's gap of 2.8 eV, has (+1/0) at 2.09 eV. That puts (+1/0) 0.67 eV below HSE06's conduction-band bottom. That study's energy at a charge of 0 isn't plain r²SCAN's, whose self-interaction tends to spread a carrier. The trapped electron's energy is taken from its orbital, as calculated in the same structure without that carrier. Not all of that study's levels are settled.", "At a charge of +1, it has 4 N at 1.93 to 2.05 Å, where Ge had 4 N at 1.78 to 1.96 Å. At a charge of 0, with one unpaired electron and 84% of the atoms' spin on three N and one Sb, it has 4 N at 1.96 to 2.17 Å, where Ge had 4 N at 1.78 to 1.96 Å. At a charge of −1, it has 4 N at 2.01 to 2.26 Å, where Ge had 4 N at 1.78 to 1.96 Å, and lies 0.4 Å off the site.", "With self-interaction taken out, the study in r²SCAN traps an electron 0.67 eV from the conduction-band bottom, at a charge of 0. Methods can differ by half an eV or more on such a carrier, even on one structure.", "No starting structure put a second electron into the first one's distortion, so a state with two may lie lower than any here, which would deepen its level or add one.", "The charge 0 is stable by only 0.11 eV, which is within this method's error, so it may not be stable at all.", "The remaining notes are on the crystal's structure and ground state.", "The crystal lies 99 meV per atom above another structure of this formula, one from the Materials Project in space group Pna2_1."]}, "run_times": {"this_property": ["Our DFT code, r²SCAN DFPT permittivity and Born charges with their ground state (8 atoms, 160 k-points, further k-points of its own for the field's response): 24 s on 16 vCPUs (AMD EPYC).", "Our DFT code, RPA@r²SCAN dielectric matrix at one q-point with its ground state (8 atoms, 9 k-points, 846 empty bands, 150 eV screening cutoff): 16 s on 4 vCPUs (Intel Xeon).", "Our DFT code, DD-RSH-CAM single point (8 atoms, 96 k-points): 13 min on 16 vCPUs (Intel Xeon).", "Our DFT code, DD-RSH-CAM's screened stand-in single point with band energies (8 atoms, 96 k-points, bands at 2 k-points): 12 min on 16 vCPUs (Intel Xeon).", "Our DFT code, r²SCAN single point (8 atoms, 96 k-points): 9 s on 4 vCPUs (Intel Xeon).", "Our DFT code, HSE06 single point with band energies (8 atoms, 96 k-points, bands at 2 k-points): 14 min on 16 vCPUs (Intel Xeon).", "Our DFT code, r²SCAN single point with band energies (8 atoms, 225 k-points, bands at 4 k-points): 12 s on 4 vCPUs (Intel Xeon).", "Our DFT code, r²SCAN DFPT Γ-point phonons, permittivity and Born charges with their ground state (8 atoms, 160 k-points, further k-points of its own for the field's response): 42 s on 16 vCPUs (Intel Xeon).", "pydefect, finite-size charge corrections, 18 runs: 2 to 3 s each on 4 vCPUs (AMD EPYC), summing to 41 s.", "Its runs, timed or not, include those on the perfect crystal, and the semilocal search for the defect's structures."]}}